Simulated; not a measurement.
{"formula": "C12H12N2O2S2", "space_group": "P2_1/c", "property": "orbital make-up of the electronic states", "method": {"name": "r²SCAN+rVV10, with Löwdin's projections of the states", "program": "our DFT code", "known_error": "In our tests on 61 crystals, our DFT code and VASP agreed within 0.05 eV on a centre and 1 point on a share nine times in ten, but another choice of orbitals often changes a share by 10 to 60% of itself, and typically moves a centre by 0.1 eV, or by 0.3 for an early metal's d and 0.7 for a metal's p."}, "notes": ["Our DFT code projects the states on free atoms' orbitals, made orthogonal by Löwdin's method, and our own script averages over energy, so counts and shares are approximate.", "A shell's centre is the mean energy of the middle 80% of its filled states, over all its element's atoms, and its marks are the means around their 10% and 90% points. Its count includes its share of the bonds, so a formally empty shell has one too.", "Energies are from the valence-band top, and states are counted down to −12 eV. A shell may have gaps between its marks, so its centre is a mean and needn't be a level. Weight in a distant band can pull a mark far out, and the centre too.", "The shares of the highest filled and the lowest empty state are means over any states that are degenerate with them. Those within 0.3 eV can differ, since a flatter band nearby can outweigh that state.", "The rest of the states lies in shells that aren't named, such as most elements' outer s, or in no orbital, as between the atoms.", "The remaining notes are on the crystal's structure and ground state.", "In a crystal of molecules, the gap in r²SCAN+rVV10 was typically 35 to 45% narrower than by G₀W₀ in our tests."], "caution": "Some of these results are doubtful; see the notes after them.", "values": {"filled_shells": {"C 2p": {"electrons_per_atom": 2.8, "centre_eV": -5.39, "lower_mark_eV": -9.3, "upper_mark_eV": -1.7}, "H 1s": {"electrons_per_atom": 0.7, "centre_eV": -6.21, "lower_mark_eV": -10.0, "upper_mark_eV": -3.6}, "O 2p": {"electrons_per_atom": 4.6, "centre_eV": -2.62, "lower_mark_eV": -7.4, "upper_mark_eV": -0.3}, "N 2p": {"electrons_per_atom": 2.4, "centre_eV": -6.84, "lower_mark_eV": -10.2, "upper_mark_eV": -2.8}, "S 3p": {"electrons_per_atom": 3.8, "centre_eV": -3.14, "lower_mark_eV": -7.0, "upper_mark_eV": -0.4}}, "shares_within_0.3_eV_of_the_valence_band_top_percent": {"O 2p": 37, "S 3p": 27, "C 2p": 26, "N 2p": 7, "H 1s": 1, "the rest": 2}, "shares_within_0.3_eV_of_the_conduction_band_bottom_percent": {"C 2p": 59, "N 2p": 22, "O 2p": 12, "S 3p": 1, "H 1s": 1, "the rest": 5}, "shares_of_the_highest_filled_state_percent": {"S 3p": 32, "C 2p": 29, "O 2p": 29, "N 2p": 8, "H 1s": 1, "the rest": 2}, "shares_of_the_lowest_empty_state_percent": {"C 2p": 57, "N 2p": 24, "O 2p": 12, "S 3p": 1, "H 1s": 1, "the rest": 6}}, "structure": {"cell": {"a": 8.04, "b": 6.912, "c": 10.622, "beta": 91.51}, "sites": [["C", "4e", 0.0423, 0.0918, 0.478], ["C", "4e", 0.2, 0.0274, 0.9276], ["C", "4e", 0.2278, 0.0965, 0.049], ["C", "4e", 0.2723, 0.6449, 0.391], ["C", "4e", 0.3736, 0.7452, 0.4766], ["C", "4e", 0.3989, 0.6743, 0.597], ["H", "4e", 0.0506, 0.6973, 0.0542], ["H", "4e", 0.1286, 0.0623, 0.4023], ["H", "4e", 0.1245, 0.11, 0.8616], ["H", "4e", 0.2503, 0.6997, 0.2968], ["H", "4e", 0.4339, 0.6221, 0.9488], ["H", "4e", 0.477, 0.7423, 0.669], ["O", "4e", 0.344, 0.0599, 0.2465], ["N", "4e", 0.3244, 0.5073, 0.6331], ["S", "4e", 0.1566, 0.1892, 0.6134]], "relaxed_in": "r²SCAN+rVV10", "starting_structure": "a measured one from the Crystallography Open Database"}, "ground_state": {"method": "r²SCAN+rVV10", "program": "our DFT code", "energy_above_hull_meV_per_atom": 327, "magnetic_order": "none"}, "notes_on_the_results": {"notes": ["What a shell has below the lowest energy that is counted, as in the 2s bands of N, O and F, is left out, so its count can be short. That limit may run through a band here, so the marks and centres of N 2p may depend on it.", "The remaining notes are on the crystal's structure and ground state.", "Its volume ends 5% smaller than in the measured structure from which it began. The calculation leaves out thermal and zero-point expansion."]}, "run_times": {"this_property": ["Our DFT code, r²SCAN+rVV10 single point with density of states (60 atoms, 36 k-points, 336-point k-mesh for the density of states): 2.4 min on 16 vCPUs (Intel Xeon)."]}}